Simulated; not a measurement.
{"formula": "LaAuAl6", "space_group": "P4/mmm", "property": "plasma frequency and Fermi velocity", "method": {"name": "r²SCAN", "program": "The DFT code and BoltzTraP2 26.3.1", "known_error": "In our tests on 28 metals, its plasma frequencies missed the measured ones by 13% in the median and were mostly too high, most of all in the magnets Fe and FeSn, at 1.7 and 2.6 times the measured."}, "notes": ["BoltzTraP2 interpolated the bands from 5355 irreducible k-points. The sums over the Fermi surface are at 300 K, without spin–orbit coupling. The plasma frequency is Drude's, unscreened. All electrons are taken to have one mean free path λ, which isn't calculated. Correlations that make electrons heavier are left out."], "values": {"plasma_frequency_eV": 3.47, "rms_fermi_velocity_1e5_m_per_s": 5.99, "resistivity_times_mean_free_path_1e-16_ohm_m2": 26.5, "lowest_plasma_frequency_eV": 3.12, "highest_plasma_frequency_eV": 3.64, "resistivity_times_mean_free_path_along_best_axis_1e-16_ohm_m2": 24.7, "resistivity_times_mean_free_path_along_worst_axis_1e-16_ohm_m2": 30.9}, "structure": {"cell": {"a": 4.397, "c": 8.31}, "sites": [["La", "1a", 0, 0, 0], ["Au", "1b", 0, 0, 0.5], ["Al", "2h", 0.5, 0.5, 0.1517], ["Al", "4i", 0, 0.5, 0.3285]], "relaxed_in": "r²SCAN", "starting_structure": "a calculated one from the Alexandria database"}, "ground_state": {"method": "r²SCAN", "program": "dft", "energy_above_hull_meV_per_atom": 33, "magnetic_order": "none"}, "notes_on_the_results": {"notes": ["The plasma frequency is 3.64 eV in the ab plane and 3.12 along c, with a root mean square of 3.47. On their own k-mesh, these sums have 0.26 states per eV and atom at the Fermi level.", "The resistivity times λ is 24.7 × 10⁻¹⁶ Ω m² in the ab plane and 30.9 along c, with a harmonic mean of 26.5."]}, "run_times": {"this_property": ["r²SCAN single point with band energies, 2 runs (8 atoms, 294 k-points): 9 s (bands at 60 k-points) and 10 s (bands at 135 k-points) on 4 vCPUs (AMD EPYC).", "r²SCAN single point with band energies, 11 runs (8 atoms, 294 k-points): from 7 s (bands at 324 k-points) to 23 s (bands at 1,785 k-points) on 16 vCPUs (AMD EPYC), summing to 2.2 min.", "BoltzTraP2, band interpolation and Boltzmann transport, 5 runs (8 atoms): from 5 s (5 bands, 60 irreducible k-points) to 33 s (6 bands, 2,024 irreducible k-points) on 4 vCPUs (AMD EPYC), summing to 62 s.", "BoltzTraP2, band interpolation and Boltzmann transport (8 atoms, 6 bands, 5,355 irreducible k-points): 2.1 min on 32 vCPUs (AMD EPYC).", "Together these used 1.8 vCPU-hours."]}}